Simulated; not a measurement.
{"formula": "Pt", "space_group": "Fm-3m", "property": "the thermal expansion, the Grüneisen parameter, and the volume and bulk modulus when warm", "method": {"name": "quasi-harmonic phonons, starting from the crystal as relaxed in r²SCAN", "program": "The DFT code; the learned potential PET-OMAD; the learned potential PET-MAD; the learned potential PET-OMat", "settings": {"functional": "PBEsol", "axes": false}, "run_in": "PBEsol", "by_quantity": ["bulk modulus: PBEsol, Reuss's bound at 300 K, on the crystal relaxed again in that", "Grüneisen parameter, linear thermal expansion: PBEsol, quasi-harmonic to first order, at 300 K, on the crystal relaxed again in that", "heat capacity: PBEsol, quasi-harmonic to first order, at constant pressure, with the electrons' part, if any, at 300 K, on the crystal relaxed again in that", "mean linear thermal expansion: PBEsol, quasi-harmonic to first order, on the crystal relaxed again in that"], "in_general": "Phonons at a few wavevectors are calculated with the crystal pulled and pushed, after relaxing it in the chosen functional. Grüneisen's relation gives the expansion, at the volume of 0 K. Further anharmonicity and magnetic disorder are left out. For 50 simple crystals at 300 K, PBEsol and r²SCAN were typically 5–10% off measurement, and one time in ten a quarter off (Adachi, 2009; Corruccini and Gniewek, 1961; others). The DFT code gives the forces and stresses. Our own scripts take the compliance and the phonons by finite differences, and sum over the modes. Learned potentials, on structures that they relaxed, usually guide the choice of wavevectors and swelling.", "caveats": ["Learned potentials only chose its wavevectors and screened its stability.", "Here the full approximation takes each frequency as a straight line in the strain. In our test on seven cubic crystals, a fifth to a third of its rise over the first-order value came from that simplification.", "This first-order formula was chosen here over the full quasi-harmonic one because it matched measured expansions better, and this crystal may have been among those compared."]}, "structure": {"cell": {"a": 3.94}, "sites": [["Pt", "4a", 0, 0, 0]], "relaxed_in": "r²SCAN", "starting_structure": "a measured one from the Crystallography Open Database"}, "values": {"mean_linear_thermal_expansion_at_300_K_by_PBEsol_in_10⁻⁶/K": 8.7, "mean_linear_thermal_expansion_from_300_to_1000_K_by_PBEsol_in_10⁻⁶/K": 9.1, "mean_Grüneisen_parameter_at_300_K_by_PBEsol": 2.63, "thermal_pressure_coefficient_at_300_K_by_PBEsol_in_MPa/K": 7.35, "Reuss_bulk_modulus_at_300_K_by_PBEsol_in_GPa": "275.1 (and 285.9 at 0 K without vibrations)", "heat_capacity_at_constant_pressure_at_300_K_by_PBEsol_in_J/(K·mol_of_atoms)": 25.9, "volume_at_300_K_with_vibrations_by_PBEsol_in_Å³_per_atom": "15.16 (and 15.04 without them)", "mean_linear_thermal_expansion_at_300_K_in_the_full_quasi-harmonic_approximation_by_PBEsol_in_10⁻⁶/K": 9.2, "share_of_the_positive_part_of_the_expansion_at_300_K_that_modes_with_a_negative_Grüneisen_parameter_cancel_by_PBEsol_in_%": 0}, "notes_on_the_results": {"notes": ["Thermal expansion, quasi-harmonic to first order, in the DFT code with PBEsol, after relaxing the crystal again in that method, to 15.04 Å³ per atom. The phonons are frozen waves at 12 special wavevectors, in supercells of up to 6 atoms, with the crystal pulled and pushed by up to 0.8%. The wavevectors were chosen by the learned potentials PET-OMAD and PET-MAD, which give 9.1 and 13.4 × 10⁻⁶/K for the mean coefficient, on structures that the potentials relaxed and DFT didn't. In our tests such a set typically missed a denser one's mean coefficient by 1%, and one time in ten by 4%.", "At 300 K the mean linear coefficient is 8.7 × 10⁻⁶/K. The mean coefficient is 6.8 at 100 K, 8.3 at 200 K, 8.8 at 400 K, 9.0 at 500 K, 9.2 at 700 K, 9.4 at 1000 K and 9.6 at 1300 K, and averages 9.1 from 300 to 1000 K. The modes and the stiffness are kept as at 0 K, so a real crystal's coefficient usually rises further when hot.", "At 300 K the coefficient is the mean Grüneisen parameter, 2.63, times the heat capacity, 2.79 J/(K cm³), over three times the bulk modulus, 282.9 GPa by Reuss's bound, all at the volume that zero-point motion gives at 0 K. The first two multiply to the thermal pressure coefficient, by which the pressure rises at fixed volume: 7.35 MPa/K. The full quasi-harmonic approximation, which lets the crystal soften as it swells, gives 9.2 × 10⁻⁶/K, which is no surer. Here the full approximation takes each frequency as a straight line in the strain. In our test on seven cubic crystals, a fifth to a third of its rise over the first-order value came from that simplification.", "The lowest third of the modes, at 78 cm⁻¹ on average, have a Grüneisen parameter of 2.67, and add 2.8 × 10⁻⁶/K to the mean coefficient. For the middle third (118 cm⁻¹) those are 2.73 and 2.9, and for the highest (169 cm⁻¹) 2.69 and 2.7. In our test, a finer set of wavevectors typically moved such a parameter by under 0.1, but by up to 0.4, and a frequency by up to 6%. The electrons add 0.2 × 10⁻⁶/K to the mean coefficient. No mode at these wavevectors has a negative Grüneisen parameter.", "Zero-point motion changes the static crystal's volume by +0.23%, and warming to 300 K by a further +0.59%, which makes 15.16 Å³ per atom. That takes the bulk modulus from the static crystal's 285.9 GPa to 275.1. The heat capacity at 300 K is 25.4 J/(K·mol of atoms) at constant volume, and 25.9 at constant pressure. Of each, 1.2 is the electrons'.", "The calculated modes' frequencies follow, in cm⁻¹ at the volume of 0 K, with each one's Grüneisen parameter under an even pressure in brackets. At q = (1/6, 1/6, 1/6), which stands for 3.7% of the zone: 2 × 36 (2.69), 96 (2.73). At L, which stands for 1.9% of the zone: 2 × 93 (2.15), 196 (2.65). At q = (1/3, 0, 0), which stands for 3.7% of the zone: 2 × 52 (3.11), 101 (2.48). At q = (1/2, 1/6, 1/6), which stands for 11.1% of the zone: 73 (3.00), 84 (2.63), 155 (2.61). At q = (2/3, 1/3, 1/3), which stands for 14.8% of the zone: 102 (2.34), 109 (2.67), 185 (2.70). At q = (1/2, 1/2, 1/6), which stands for 11.1% of the zone: 85 (2.33), 111 (2.78), 176 (2.70). At q = (1/3, 1/3, 0), which stands for 7.4% of the zone: 49 (2.33), 71 (3.36), 140 (2.61). At q = (5/6, 1/6, 1/6), which stands for 11.1% of the zone: 119 (2.57), 126 (2.85), 180 (2.67). At X, which stands for 1.9% of the zone: 2 × 128 (2.59), 193 (2.66). At q = (2/3, 1/3, 0), which stands for 14.8% of the zone: 91 (2.69), 119 (2.92), 171 (2.64). At q = (5/6, 1/2, 1/6), which stands for 11.1% of the zone: 106 (2.64), 141 (2.79), 169 (2.77). At q = (1, 1/3, 0), which stands for 7.4% of the zone: 119 (2.82), 140 (2.74), 174 (2.73). Here q is in the reciprocal axes of the conventional cell.", "In DFT the crystal is stable at the wavevectors that were calculated, near the volume that zero-point motion gives it, and hasn't been tested elsewhere. The electrons are smeared by 0.25 eV, which can hide an instability that comes from states near the Fermi level. The crystal is stable throughout the zone in the learned potentials PET-OMAD, PET-MAD and PET-OMat, on structures that the potentials relaxed and DFT didn't. Left out are defects, melting and other changes of phase, and any anharmonicity beyond the modes' shift with strain."], "on_the_method": {"caveats": ["The wavevectors were chosen by the learned potentials PET-OMAD and PET-MAD, which give 9.1 and 13.4 × 10⁻⁶/K for the mean coefficient, on structures that the potentials relaxed and DFT didn't. In our tests such a set typically missed a denser one's mean coefficient by 1%, and one time in ten by 4%.", "For the middle third (118 cm⁻¹) those are 2.73 and 2.9, and for the highest (169 cm⁻¹) 2.69 and 2.7. In our test, a finer set of wavevectors typically moved such a parameter by under 0.1, but by up to 0.4, and a frequency by up to 6%."]}}, "run_times": {"this_calculation": ["PBEsol single point, 31 runs: from 1 s (1 atom, 8×8×8 k-mesh) to 16 s (6 atoms, 288 k-points) on 4 vCPUs, summing to 4.0 min.", "PBEsol relaxation, 2 runs (1 atom): 3 s (18×18×18 k-mesh, 5 steps) and 3 s (24×24×24 k-mesh, 4 steps) on 4 vCPUs (AMD EPYC).", "The learned potential PET-OMAD, relaxation, and quasi-harmonic phonons in supercells (1-atom unit cell): 26 s on 4 vCPUs (AMD EPYC).", "The learned potential PET-MAD, relaxation, and quasi-harmonic phonons in supercells (1-atom unit cell): 41 s on 4 vCPUs (AMD EPYC).", "The learned potential PET-OMat, relaxation, and quasi-harmonic phonons in supercells (1-atom unit cell): 26 s on 4 vCPUs (AMD EPYC).", "Together these used 23 vCPU-minutes."]}}